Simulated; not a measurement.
{"formula": "HoMn2O5", "space_group": "Pbam", "property": "Bader charges", "method": {"name": "r²SCAN+U (U = 1.7 eV on Mn), with Bader's analysis of the density", "program": "our DFT code", "known_error": "In our tests on ten compounds of lanthanides with 4f in the core, our DFT code's charge on the lanthanide was 0.03 to 0.08 e higher than VASP's, and no other element's differed by more."}, "notes": ["Sites are numbered by element in the order of the structure's list, and are given only where an element's atoms differ by 0.05 e or more.", "A Bader charge is not an oxidation state: in a salt it's usually smaller, and in an alloy it also counts how the atoms share the space.", "Our own script averages the atoms' charges, and gives any maximum of the density on a bond between two like atoms of a non-metal or metalloid to those atoms.", "The remaining notes are on the crystal's structure and ground state.", "Ho is calculated as trivalent, with its 4f electrons held in the core, so their moment and levels are left out. Its PAW file is pslibrary's, regenerated with an added f projector that was set by agreement with VASP.", "In our tests on oxides, the gap in r²SCAN with a U missed measured ones by 0.5 eV on average, and was about as often too wide as too narrow.", "r²SCAN+U can choose the wrong magnetic order, or give one to a crystal that really has none."], "structure": {"cell": {"a": 7.211, "b": 8.462, "c": 5.679}, "sites": [["Ho", "4g", 0.1365, 0.3289, 0], ["Mn", "4e", 0, 0, 0.2542], ["Mn", "4h", 0.0865, 0.6512, 0.5], ["O", "4f", 0, 0.5, 0.27], ["O", "4g", 0.1636, 0.0567, 0], ["O", "4h", 0.1511, 0.0685, 0.5], ["O", "8i", 0.1066, 0.7939, 0.2414]], "relaxed_in": "r²SCAN+U (U = 1.7 eV on Mn)", "starting_structure": "a calculated one from the Materials Project"}, "values": {"mean_charges_e": {"Ho": 2.24, "Mn": 1.91, "O": -1.21}, "charges_of_unlike_sites_e": {"Mn1": 2.0, "Mn2": 1.82, "O1": -1.27, "O2": -1.2, "O3": -1.14, "O4": -1.23}, "mean_basin_volumes_Å3": {"Ho": 12.5, "Mn": 7.7, "O": 11.7}}, "ground_state": {"method": "r²SCAN+U", "program": "our DFT code", "energy_above_hull_meV_per_atom": 0, "magnetic_order_without_4f_moments": "antiferromagnetic"}, "run_times": {"this_property": ["Our DFT code, r²SCAN+U single point with Bader charges (64 atoms, 64 k-points, spin-polarised): 5.9 min on 16 vCPUs (AMD EPYC)."]}}